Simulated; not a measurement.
{"subject": "A step of wet etching: the Si–H bond of Si(OSiH₃)₃–H, attacked in water by F⁻ with NH₄⁺, with 3 further water molecules", "context": "The cluster is a free molecule that stands for one site of silicon's native oxide, with no lattice to hold it. The etchant is met in ammonium fluoride. Clusters and etchants are crossed systematically, so this needn't be a workable etch, and one step's rate isn't a film's etch rate.", "cluster_smiles": "[SiH3]O[Si:1](O[SiH3])(O[SiH3])[H:2]", "etchant_smiles": "[F-:3].[NH4+]", "numbered_atoms": "1 is the centre, 2 leaves it, and 3 or an atom like it attacks. Protons on N, O, S and halogens are free to move, so the names are of the starting forms.", "total_charge": 0, "method": {"search": "A learned potential (OrbMol-v2), with a correction for the solvent that we fitted to DFT, searched at random for the complexes, intermediates and saddles, with protons passing directly or by way of the other molecules. It kept only paths on which the named etchant breaks the named bond, though a water may bind the centre too, and which leave the cluster's other bonds whole. So an attack by another of the molecules, on another bond or on a capping group may be faster. Most of that search ran on a quicker network that we taught to copy the potential, which then refined the lowest. All structures are closed shells, so no path by way of radicals, or of the solid's own electrons and holes, was searched.", "structures_and_vibrations": "B3LYP-D4 in PySCF, in a C-PCM continuum of water with SMD's radii (but at least 2 Å for metals), then converged the lowest candidates, followed each saddle downhill to both its ends by relaxations in short steps, and gave the vibrations, by differences of its forces. Its basis is def2-SVP on H to F, and def2-TZVP on heavier atoms without the main groups' f functions, with diffuse functions on N, chalcogens and halogens. Every structure, vibration and energy here is from DFT or beyond. ", "energies": "Final energies are single points by PySCF, in the def2-TZVPD basis with density fitting, in SMD's continuum of water at 25 °C, with SMD18's radii for Br and I and at least 2 Å for each metal. Elements past Kr have def2's scalar-relativistic core potentials, and there is no other relativity, no spin–orbit coupling and no counterpoise correction. The second continuum is C-PCM, with 1.2 times the van der Waals radii (1.32 Å for H, and at least 2.4 Å for metals) and no surface tensions. The values in a vacuum are on the same structures. There most ions with two or more negative charges don't bind their last electrons, which only the basis holds in. CCSD(T) is a composite estimate of its basis limit in a vacuum, with ωB97M-V's solvation energy added: Hartree–Fock in quadruple zeta, MP2's correlation extrapolated from triple and quadruple zeta (both by PySCF), and Psi4's DLPNO-CCSD(T) less its local MP2 in triple zeta, with its normal cut-offs, but for a tight one on pairs and looser ones on triples. The bases are jun-cc-pV(n+d)Z for H, B to F and Al to Cl, cc-pwCVnZ for the d block, and aug-cc-pwCVnZ less its highest diffuse shell for the heavier p block, with core potentials from Cu on. The d block's outer cores and the heavier p block's d shells are correlated, and other cores are frozen. On 14 small reactions of ours, the local approximation was 0.014 eV (0.6% of their mean size) from canonical CCSD(T) on average, and at most 0.04 eV (3%), and bound every complex a little too weakly.", "charges_and_bond_orders": "Charges, Wiberg's bond orders (both in intrinsic atomic orbitals) and frontier levels are ωB97M-V's in SMD. Atoms are numbered by their lines in that point's own structure, and angles are in degrees.", "free_energies": "A free energy adds to each method's energy the zero-point and thermal terms of a rigid rotor and harmonic oscillator, with Grimme's free-rotor entropy for soft modes, at 1 mol/L. Each state is the lowest arrangement that was found for it, with no symmetry number or entropy of conformers, so values are for one bond. Changes of conformer and of hydrogen bonds, the moves of protons away from an intermediate's centre or within the reactants' and products' complexes, and a metal's uptake of water are all taken to be fast.", "barriers_and_rates": "The barrier is the largest rise in free energy along the path, from the separate reactants, their complex, or any intermediate that is reached before that rise's top. B3LYP-D4, with estimated thermal terms, judges which minima off the path are so reached. But where such a minimum seemed deep enough to raise the barrier, and its way in lay within about 30 kJ/mol of that top, ωB97M-V at 25 °C settles it for all methods. Every method's barrier is along the path that is lowest by ωB97M-V, which needn't be its own lowest. Rates are Eyring's, with no tunnelling or recrossing. The continuum is that of pure water at 25 °C at every temperature, which is a rough stand-in for a hot or concentrated bath, and its own entropy is counted in the energy. Bringing molecules together costs a gas's entropy here, so a barrier from the separate reactants probably grows too fast with temperature, by roughly 15 kJ/mol in 100 K, and these rates give no reliable activation energy."}, "known_errors": "These calculations missed their check against measurements, in every method. On 31 measured rates of molecules in water, ωB97M-V's barriers are 13 kJ/mol (17%) off on average, which is over a hundredfold in rate. It orders 49 of 53 clearly different pairs of molecules' rates rightly, but its differences are about as far off as the measured ones are large. Against 19 etch rates of Si, Ge and their compounds, each taken as one site's barrier, it's 27 kJ/mol (30%) off, and orders only 16 of 21 clear pairs rightly, so it doesn't predict selectivities. Its 22 activation energies are 30 kJ/mol (51%) too low on average. No molecule tested an oxidation, fluoride's attack on Si, or any bond of Si or Ge but Si–O, and nothing tested HfO₂, ZrO₂, a low-k film or any III–V compound but AlN. For Si–Si and Si–H bonds, ωB97M-V's barriers are 4 kJ/mol (5%) off on average against five etch rates of silicon, in baths with no oxidant. In our own tests, three new searches in place of the one, with an earlier and less thorough way of following them up, moved 102 barriers by 4 kJ/mol (6%) on average, 13 of them by over 10, and by at most 26. Converging and vibrating the structures again in a triple-zeta basis on every atom moved 21 smaller cases' barriers by 1.2 kJ/mol (1.4%) on average, and by at most 4. The forces leave out the grid's response. Adding it, on a finer grid, moved 34 structures' free energies by 0.3 kJ/mol on average (0.4% of a typical barrier), and by at most 3.", "separate_reactants": {"about": "The zero of every level is the cluster alone at 1 mol/L, and the etchant together with its waters at 1 mol/L, each in the continuum. That leaves out the coming together of F⁻ and NH₄⁺ from a dilute bath, whose free energy is −6 kJ/mol by ωB97M-V at 1 mol/L, from three waters round each. The etchant's waters are arranged as in a further search, for forms with fewer hydrogen bonds, whose softer vibrations lower the free energy. ", "cluster": {"centre": "Si3", "centre's_charge": 1.69, "centre's_neighbours": [{"atoms": "Si3–H11", "group": "H, which leaves", "length_ang": 1.463, "bond_order": 0.85, "charge": -0.19}, {"atoms": "Si3–O2", "group": "O(Si)", "length_ang": 1.627, "bond_order": 0.73, "charge": -1.02, "hydrogen_bonds_accepted": 0, "angle_from_the_leaving_atom": 109}, {"atoms": "Si3–O4", "group": "O(Si)", "length_ang": 1.628, "bond_order": 0.73, "charge": -1.02, "hydrogen_bonds_accepted": 0, "angle_from_the_leaving_atom": 109}, {"atoms": "Si3–O6", "group": "O(Si)", "length_ang": 1.628, "bond_order": 0.73, "charge": -1.02, "hydrogen_bonds_accepted": 0, "angle_from_the_leaving_atom": 109}], "highest_filled_eV": -10.949, "lowest_empty_eV": 0.882}, "etchant_with_its_waters": {"molecules": "F⁻ + NH₄⁺ + 3 H₂O", "highest_filled_eV": -11.274, "imaginary_modes_counted_as_real_per_cm": ["50i", "33i", "23i", "15i"]}}, "mechanism": "associative: the centre takes a new group, and the bond breaks afterwards", "lowest_path_found": [{"point": "the reactants' complex", "molecules": "Si₄H₁₀O₃ + F⁻ + NH₄⁺ + 3 H₂O", "free_energy_at_25_C_kJ_per_mol": {"ωB97M-V": 36.2, "PBE0-D3(BJ)": 37.1, "r²SCAN-D4": 32.8, "LC-ωPBE-D3(BJ)": 39.4, "ωB97M-V in C-PCM": 40.4}, "energy_without_thermal_terms_by_ωB97M-V_kJ_per_mol": -45.1, "centre": "Si3", "centre's_charge": 1.68, "centre's_neighbours": [{"atoms": "Si3–H8", "group": "H, which leaves", "length_ang": 1.469, "bond_order": 0.84, "charge": -0.21}, {"atoms": "Si3–O2", "group": "O(Si)", "length_ang": 1.625, "bond_order": 0.74, "charge": -1.01, "hydrogen_bonds_accepted": 0, "angle_from_the_leaving_atom": 108}, {"atoms": "Si3–O4", "group": "O(Si)", "length_ang": 1.622, "bond_order": 0.74, "charge": -1.01, "hydrogen_bonds_accepted": 0, "angle_from_the_leaving_atom": 108}, {"atoms": "Si3–O6", "group": "O(Si)", "length_ang": 1.631, "bond_order": 0.72, "charge": -1.02, "hydrogen_bonds_accepted": 0, "angle_from_the_leaving_atom": 109}], "imaginary_modes_counted_as_real_per_cm": ["51i"]}, {"point": "saddle 1", "what": "Between the two ends of its descents, Si3–F9 forms.", "unstable_mode_per_cm": "78i", "that_mode_mostly_changes": ["Si3–F9"], "free_energy_at_25_C_kJ_per_mol": {"ωB97M-V": 45.9, "PBE0-D3(BJ)": 53.3, "r²SCAN-D4": 45.4, "LC-ωPBE-D3(BJ)": 53.7, "ωB97M-V in C-PCM": 44.4}, "energy_without_thermal_terms_by_ωB97M-V_kJ_per_mol": -36.5, "centre": "Si3", "centre's_charge": 1.64, "centre's_neighbours": [{"atoms": "Si3–H8", "group": "H, which leaves", "length_ang": 1.462, "bond_order": 0.83, "charge": -0.21}, {"atoms": "Si3–O2", "group": "O(Si)", "length_ang": 1.688, "bond_order": 0.62, "charge": -1.01, "hydrogen_bonds_accepted": 1, "angle_from_the_leaving_atom": 99}, {"atoms": "Si3–O4", "group": "O(Si)", "length_ang": 1.64, "bond_order": 0.72, "charge": -1.0, "hydrogen_bonds_accepted": 0, "angle_from_the_leaving_atom": 119}, {"atoms": "Si3–O6", "group": "O(Si)", "length_ang": 1.641, "bond_order": 0.72, "charge": -1.01, "hydrogen_bonds_accepted": 0, "angle_from_the_leaving_atom": 118}, {"atoms": "Si3–F9", "group": "F", "length_ang": 2.243, "bond_order": 0.18, "charge": -0.65, "hydrogen_bonds_accepted": 2, "angle_from_the_leaving_atom": 77}], "other_imaginary_modes_counted_as_real_per_cm": ["24i"]}, {"point": "intermediate 1", "what": "an adduct", "molecules": "Si₄H₁₀O₃F⁻ + NH₄⁺ + 3 H₂O", "free_energy_at_25_C_kJ_per_mol": {"ωB97M-V": 40.0, "PBE0-D3(BJ)": 44.9, "r²SCAN-D4": 38.1, "LC-ωPBE-D3(BJ)": 47.5, "ωB97M-V in C-PCM": 31.8}, "energy_without_thermal_terms_by_ωB97M-V_kJ_per_mol": -48.9, "centre": "Si3", "centre's_charge": 1.65, "centre's_neighbours": [{"atoms": "Si3–H8", "group": "H, which leaves", "length_ang": 1.476, "bond_order": 0.82, "charge": -0.24}, {"atoms": "Si3–O2", "group": "O(Si)", "length_ang": 1.777, "bond_order": 0.52, "charge": -1.01, "hydrogen_bonds_accepted": 1, "angle_from_the_leaving_atom": 91}, {"atoms": "Si3–O4", "group": "O(Si)", "length_ang": 1.671, "bond_order": 0.67, "charge": -1.01, "hydrogen_bonds_accepted": 0, "angle_from_the_leaving_atom": 122}, {"atoms": "Si3–O6", "group": "O(Si)", "length_ang": 1.669, "bond_order": 0.68, "charge": -1.02, "hydrogen_bonds_accepted": 0, "angle_from_the_leaving_atom": 121}, {"atoms": "Si3–F9", "group": "F", "length_ang": 1.799, "bond_order": 0.41, "charge": -0.63, "hydrogen_bonds_accepted": 1, "angle_from_the_leaving_atom": 87}]}, {"point": "saddle 2", "what": "Between the two ends of its descents, Si3–H8 breaks, H23 moves from N10 to O13 and H31 moves from O13 to H8.", "unstable_mode_per_cm": "1095i", "that_mode_mostly_changes": ["H8–H31", "O13–H31"], "free_energy_at_25_C_kJ_per_mol": {"ωB97M-V": 89.5, "PBE0-D3(BJ)": 81.7, "r²SCAN-D4": 73.0, "LC-ωPBE-D3(BJ)": 94.9, "ωB97M-V in C-PCM": 84.9}, "energy_without_thermal_terms_by_ωB97M-V_kJ_per_mol": 18.0, "centre": "Si3", "centre's_charge": 1.94, "centre's_neighbours": [{"atoms": "Si3–H8", "group": "H₂, which leaves", "length_ang": 2.284, "bond_order": 0.11, "charge": -0.36}, {"atoms": "Si3–O2", "group": "O(Si)", "length_ang": 1.623, "bond_order": 0.73, "charge": -1.01, "hydrogen_bonds_accepted": 0, "angle_from_the_leaving_atom": 79}, {"atoms": "Si3–O4", "group": "O(Si)", "length_ang": 1.624, "bond_order": 0.73, "charge": -1.01, "hydrogen_bonds_accepted": 0, "angle_from_the_leaving_atom": 79}, {"atoms": "Si3–O6", "group": "O(Si)", "length_ang": 1.624, "bond_order": 0.73, "charge": -1.01, "hydrogen_bonds_accepted": 0, "angle_from_the_leaving_atom": 79}, {"atoms": "Si3–F9", "group": "F", "length_ang": 1.625, "bond_order": 0.59, "charge": -0.6, "hydrogen_bonds_accepted": 0, "angle_from_the_leaving_atom": 179}], "other_changing_bonds": [{"atoms": "H8–H31", "length_ang": 1.049, "bond_order": 0.42}, {"atoms": "O13–H31", "length_ang": 1.193, "bond_order": 0.45}]}, {"point": "the products' complex", "molecules": "Si₄H₁₀O₄F⁻ + NH₄⁺ + H₂ + 2 H₂O", "free_energy_at_25_C_kJ_per_mol": {"ωB97M-V": -48.6, "PBE0-D3(BJ)": -33.8, "r²SCAN-D4": -51.9, "LC-ωPBE-D3(BJ)": -36.5, "ωB97M-V in C-PCM": -59.5}, "energy_without_thermal_terms_by_ωB97M-V_kJ_per_mol": -114.9, "centre": "Si3", "centre's_charge": 1.89, "centre's_neighbours": [{"atoms": "Si3–H8", "group": "H₂, which leaves", "length_ang": 3.592, "bond_order": 0, "charge": -0.0}, {"atoms": "Si3–O2", "group": "O(Si)", "length_ang": 1.686, "bond_order": 0.64, "charge": -1.01, "hydrogen_bonds_accepted": 1}, {"atoms": "Si3–O4", "group": "O(Si)", "length_ang": 1.742, "bond_order": 0.56, "charge": -1.03, "hydrogen_bonds_accepted": 0}, {"atoms": "Si3–O6", "group": "O(Si)", "length_ang": 1.671, "bond_order": 0.67, "charge": -1.01, "hydrogen_bonds_accepted": 0}, {"atoms": "Si3–F9", "group": "F", "length_ang": 1.755, "bond_order": 0.45, "charge": -0.62, "hydrogen_bonds_accepted": 1}, {"atoms": "Si3–O13", "group": "OH", "length_ang": 1.685, "bond_order": 0.68, "charge": -0.87, "hydrogen_bonds_accepted": 1}]}], "barrier": {"at_25_C_kJ_per_mol": {"ωB97M-V": 89.5, "PBE0-D3(BJ)": 81.7, "r²SCAN-D4": 73.0, "LC-ωPBE-D3(BJ)": 94.9, "ωB97M-V in C-PCM": 84.9}, "range_over_the_methods_kJ_per_mol": 21.9, "that_range_as_percent_of_ωB97M-V's_barrier": 24, "by_ωB97M-V_it_runs": "from the separate reactants to saddle 2", "its_parts_by_ωB97M-V_kJ_per_mol": {"energy_in_a_vacuum": -44.3, "the_continuum": 62.2, "zero_point_energy": -1.5, "thermal_enthalpy": -8.3, "minus_T_times_entropy": 81.3}, "the_same_rise_by_the_structures'_B3LYP-D4_kJ_per_mol": 117.6}, "rates": [{"celsius": 25, "barrier_by_ωB97M-V_kJ_per_mol": 89.5, "log10_of_the_rate_per_second_with_1_mol_per_L_of_etchant_with_its_parts_together": {"ωB97M-V": -2.9, "PBE0-D3(BJ)": -1.5, "r²SCAN-D4": 0.0, "LC-ωPBE-D3(BJ)": -3.8, "ωB97M-V in C-PCM": -2.1}}, {"celsius": 80, "barrier_by_ωB97M-V_kJ_per_mol": 102.8, "log10_of_the_rate_per_second_with_1_mol_per_L_of_etchant_with_its_parts_together": {"ωB97M-V": -2.3, "PBE0-D3(BJ)": -1.2, "r²SCAN-D4": 0.1, "LC-ωPBE-D3(BJ)": -3.1, "ωB97M-V in C-PCM": -1.7}}], "net_reaction": {"about": "That bond's reaction with the neutral reagent, between separate molecules in the continuum with no explicit water, each at 1 mol/L but for water, which is pure. Against eight measured equilibria, ωB97M-V's net reactions are 28 kJ/mol (109%) too favourable for the four in which HF replaces a borate's OH, and 6 (47%) off on average for the rest. Against the NBS tables (Wagman et al., J. Phys. Chem. Ref. Data 11, Suppl. 2, 1982), ωB97M-V in SMD hydrates a lone HF 14 kJ/mol (43%) too weakly, and a water 4 kJ/mol (16%) too strongly, which by itself makes the side with HF too high.", "smiles": "F + [SiH3]O[SiH](O[SiH3])O[SiH3] >> F[Si](O[SiH3])(O[SiH3])O[SiH3] + [H][H]", "free_energy_at_25_C_kJ_per_mol": {"ωB97M-V": -117.5, "PBE0-D3(BJ)": -108.8, "r²SCAN-D4": -126.5, "LC-ωPBE-D3(BJ)": -111.9, "CCSD(T)": -118.0, "ωB97M-V in C-PCM": -123.5}, "energy_without_thermal_terms_by_ωB97M-V_kJ_per_mol": -113.9}, "other_saddles_or_held_points": {"about": "These are the structures' own B3LYP-D4 energies, with no thermal terms, above the reactants' complex. None is on the paths above.", "list": [{"between": ["the reactants' complex", "an adduct"], "is_a_saddle": true, "energy_kJ_per_mol": 65.5, "changing_bonds_ang": ["Si–F 1.90", "Si–O 2.26"]}, {"between": ["the products' complex", "an adduct"], "is_a_saddle": true, "energy_kJ_per_mol": 111.6, "changing_bonds_ang": ["Si–H 1.83", "H–H 0.88", "N–H 1.56", "O–H 1.56", "O–H 1.02"]}]}, "starts_in_the_search": 8088, "series": ["Si–H, with SiH₃ or OSiH₃ on the centre, in which what changes is the number of OSiH₃ groups on the centre", "Si(OSiH₃)₃–H with each etchant"], "structures_ang": {"the separate cluster": ["Si 1.276 -0.475 -2.249", "O 0.045 0.480 -1.705", "Si -1.075 0.769 -0.561", "O -0.399 1.595 0.669", "Si 0.950 1.862 1.581", "O -1.669 -0.642 -0.009", "Si -1.509 -1.902 1.044", "H 1.302 -1.741 -1.478", "H 2.558 0.246 -2.074", "H 1.051 -0.760 -3.684", "H -2.163 1.560 -1.137", "H 2.108 1.162 0.973", "H 0.714 1.347 2.949", "H 1.207 3.319 1.628", "H -1.102 -3.111 0.291", "H -2.815 -2.134 1.702", "H -0.480 -1.574 2.061"], "the reactants' complex": ["Si 0.064 -2.288 -2.289", "O -0.141 -0.656 -2.418", "Si 0.515 0.798 -2.108", "O 1.993 0.665 -1.454", "Si 2.968 0.295 -0.176", "O -0.494 1.626 -1.129", "Si -0.701 2.999 -0.240", "H 0.650 1.526 -3.376", "F 0.311 -0.960 0.581", "N -2.237 -0.571 0.147", "O -2.612 0.904 2.562", "O 1.238 -3.255 1.371", "O 0.085 0.510 2.708", "H 1.425 -2.614 -1.812", "H -0.128 -2.865 -3.642", "H -0.959 -2.852 -1.383", "H 3.121 -1.166 -0.023", "H 2.476 0.919 1.071", "H 4.297 0.874 -0.498", "H 0.312 3.059 0.839", "H -2.060 2.959 0.342", "H -0.562 4.188 -1.115", "H -2.778 -1.438 0.087", "H -1.201 -0.781 0.278", "H -2.555 -0.011 0.968", "H -2.370 -0.029 -0.711", "H -1.628 0.860 2.678", "H -2.806 1.839 2.400", "H 0.895 -2.376 1.049", "H 2.017 -3.425 0.822", "H 0.629 1.302 2.584", "H 0.235 -0.037 1.886"], "saddle 1": ["Si -0.332 -3.857 -0.636", "O 0.387 -2.408 -0.323", "Si -0.163 -0.893 0.179", "O -1.597 -1.315 0.852", "Si -2.858 -0.588 1.631", "O -0.272 -0.141 -1.276", "Si -0.797 1.298 -1.886", "H 0.945 -0.530 1.061", "F -0.734 1.145 0.922", "N 1.683 2.258 1.024", "O 3.148 0.922 -0.982", "O 3.040 -1.843 -0.999", "O -2.125 3.343 1.368", "H -1.491 -3.691 -1.547", "H 0.682 -4.724 -1.283", "H -0.794 -4.500 0.619", "H -3.533 0.412 0.775", "H -2.442 0.023 2.914", "H -3.822 -1.678 1.926", "H 0.070 2.428 -1.482", "H -0.711 1.160 -3.362", "H -2.206 1.576 -1.526", "H 2.245 1.758 0.294", "H 2.123 2.132 1.941", "H 0.704 1.864 1.040", "H 1.652 3.259 0.807", "H 2.821 1.210 -1.847", "H 3.089 -0.064 -1.004", "H 2.127 -2.151 -0.808", "H 3.237 -2.182 -1.886", "H -1.631 2.499 1.214", "H -2.444 3.278 2.279"], "intermediate 1": ["Si 2.220 2.471 -0.910", "O 0.891 1.700 -0.339", "Si 0.750 0.283 0.725", "O 2.401 0.256 0.983", "Si 3.449 -0.737 1.768", "O 0.158 -0.694 -0.492", "Si -0.134 -0.524 -2.097", "H -0.173 1.009 1.620", "F 0.571 -1.113 1.845", "N -1.076 -3.047 0.793", "O -3.227 -1.641 -0.304", "O -3.204 0.964 0.473", "O -1.540 2.849 -0.622", "H 1.748 3.516 -1.857", "H 3.140 1.567 -1.647", "H 2.989 3.146 0.168", "H 3.366 -2.132 1.268", "H 3.223 -0.730 3.235", "H 4.814 -0.219 1.499", "H -1.213 0.456 -2.365", "H -0.567 -1.852 -2.599", "H 1.084 -0.116 -2.840", "H -1.883 -2.533 0.360", "H -0.574 -3.565 0.064", "H -0.427 -2.356 1.226", "H -1.417 -3.709 1.498", "H -4.095 1.342 0.428", "H -3.291 -1.686 -1.270", "H -2.613 1.648 0.064", "H -3.198 -0.674 -0.086", "H -1.546 3.642 -0.065", "H -0.626 2.475 -0.526"], "saddle 2": ["Si 2.002 0.602 0.887", "O 1.172 1.389 2.088", "Si -0.368 1.619 2.548", "O -1.265 2.578 1.593", "Si -1.940 2.534 0.079", "O -1.120 0.342 3.212", "Si -1.705 -1.133 2.728", "H -0.672 0.275 0.726", "F -0.171 2.572 3.848", "N 0.530 0.228 -2.990", "O 0.908 -2.933 -0.984", "O 2.767 -1.353 -2.235", "O -0.947 -1.011 -1.089", "H 3.431 0.906 1.149", "H 1.642 1.126 -0.446", "H 1.802 -0.859 0.961", "H -0.914 2.378 -0.975", "H -2.589 3.859 -0.081", "H -2.973 1.482 -0.033", "H -2.815 -0.995 1.761", "H -2.232 -1.751 3.971", "H -0.636 -1.999 2.185", "H -0.163 -0.207 -2.309", "H 0.636 1.227 -2.787", "H 0.210 0.112 -3.956", "H 1.444 -0.260 -2.854", "H 0.160 -2.271 -0.986", "H 1.130 -3.054 -0.049", "H 2.171 -1.993 -1.769", "H 3.219 -1.875 -2.915", "H -0.823 -0.328 -0.118", "H -1.894 -1.205 -1.158"], "the products' complex": ["Si 2.467 0.949 1.380", "O 0.966 0.344 1.024", "Si 0.233 0.178 -0.484", "O 1.525 1.031 -1.281", "Si 2.526 0.624 -2.505", "O 0.514 -1.199 -1.388", "Si -0.175 -2.689 -1.482", "H -0.894 -0.151 -3.879", "F -1.091 -0.652 0.314", "N -1.141 0.663 2.947", "O -2.173 -2.000 2.400", "O -2.558 2.242 1.070", "O -0.909 1.334 -0.931", "H 2.631 0.750 2.842", "H 2.574 2.399 1.093", "H 3.545 0.212 0.680", "H 1.792 0.350 -3.769", "H 3.371 -0.557 -2.191", "H 3.433 1.779 -2.744", "H 0.567 -3.440 -2.524", "H -0.063 -3.424 -0.197", "H -1.603 -2.615 -1.877", "H -1.574 -0.235 -4.210", "H -1.768 1.286 2.387", "H -0.939 1.078 3.861", "H -0.269 0.533 2.398", "H -0.518 2.054 -1.446", "H -1.754 -1.718 1.561", "H -2.027 1.925 0.298", "H -3.465 1.955 0.887", "H -1.589 -0.265 3.056", "H -1.635 -2.743 2.711"]}, "run_times": ["search by a learned potential (OrbMol-v2) plus a model of solvation (32 atoms): 798 s on 32 vCPUs (AMD EPYC).", "convergence of saddles, with the descents to their ends, by B3LYP-D4 in C-PCM water, in PySCF, 4 runs (32 atoms): 873 to 1,163 s each on 16 vCPUs (AMD EPYC, Intel Xeon).", "relaxation of the lowest candidates by B3LYP-D4 in C-PCM water, in PySCF, 3 runs (32 atoms): 604 to 756 s each on 16 vCPUs (AMD EPYC).", "vibrations by B3LYP-D4 in C-PCM water, in PySCF, 5 runs (32 atoms): 698 to 968 s each on 32 vCPUs (AMD EPYC).", "search by a learned potential (OrbMol-v2) plus a model of solvation, 3 runs (15 to 17 atoms): 192 to 397 s each on 16 vCPUs (AMD EPYC).", "relaxation of the lowest candidates by B3LYP-D4 in C-PCM water, in PySCF, 2 runs (17 atoms): 175 to 213 s each on 8 vCPUs (AMD EPYC).", "vibrations by B3LYP-D4 in C-PCM water, in PySCF, 2 runs (17 atoms): 191 to 227 s each on 16 vCPUs (AMD EPYC).", "relaxation of the lowest candidates by B3LYP-D4 in C-PCM water, in PySCF, 3 runs (2 to 15 atoms): 12 to 152 s each on 4 vCPUs (AMD EPYC).", "vibrations by B3LYP-D4 in C-PCM water, in PySCF, 3 runs (2 to 15 atoms): 4 to 250 s each on 4 vCPUs (AMD EPYC).", "search by a learned potential (OrbMol-v2) plus a model of solvation, 2 runs (2 atoms): 11 to 13 s each on 4 vCPUs (AMD EPYC).", "def2-TZVPD single points in PySCF, in four functionals in SMD water, and in ωB97M-V also in C-PCM and a vacuum, 5 runs (32 atoms): 733 to 1,110 s each on 8 vCPUs (AMD EPYC, Intel Xeon).", "def2-TZVPD single points in PySCF, in four functionals in SMD water, and in ωB97M-V also in C-PCM and a vacuum, 5 runs (2 to 17 atoms): 5 to 277 s each on 4 vCPUs (AMD EPYC)."]}